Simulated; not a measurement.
{"formula": "BaCaAl4", "space_group": "P-3m1", "property": "optical response and colour of a metal", "method": {"name": "r²SCAN", "program": "dft", "known_error": "In our tests on 21 metals, its reflectance near 633 nm missed the measured one by 4 percentage points in the median, but by 19 to 28 in copper, TiN and AuAl₂, and in an earlier test by 38 in VN."}, "notes": ["The spectrum is that of independent particles, without local fields or spin–orbit coupling. The free electrons' damping isn't calculated, but taken as 0.1 eV. The transitions between bands are smeared by 0.1 eV, and their lifetimes, which would smooth peaks and dips, are left out.", "A reflectance is a flat surface's at normal incidence, and the colour is that of its mirror reflection in daylight. They and ε are means over polarisations. The film is free-standing and has that mean ε, and the sunlight is AM1.5G. The sphere is far smaller than the wavelength, and a value for a range is a mean over photon energy. The dip is the lowest clear local minimum from 390 to 750 nm, and its place is only rough.", "The lowest plasmon is taken as the first energy at which ε₁ rises through zero with an ε₂ under 2, or under 5 if that zero is sharp. The strongest peak of energy loss can lie far higher. Over 8 eV ε₁ often grazes zero, so the plasmon can be many eV wide, and another zero could have counted. Its energy hasn't been tested against measurement."], "values": {"unscreened_plasma_energy_of_free_electrons_eV": 4.19, "least_unscreened_plasma_energy_over_polarisations_eV": 3.43, "polarisation_of_plasmon_and_onset": "across c", "lowest_plasmon_eV": 11.72, "interband_onset_eV": null, "reflectance_percent": {"450 nm": 60, "550 nm": 55, "633 nm": 60, "650 nm": 61}, "permittivity_at_633_nm": {"ε1": -6.9, "ε2": 17}, "dip_in_reflectance": {"wavelength_nm": 550, "reflectance_percent": 55}, "interband_ε2": {"0.5 eV": 88, "0.75 eV": 58, "1 eV": 44, "1.25 eV": 33, "1.5 eV": 23, "2 eV": 17, "3 eV": 13, "5 eV": 4.5}, "plasmonic_quality_−ε1/ε2_at_633_nm": 0.4, "colour_CIELAB": {"L*": 80, "a*": 4, "b*": -3, "C*": 5}, "sunlight_absorbed_by_an_opaque_piece_percent": 34, "daylight_through_a_10_nm_film_percent": 25, "width_of_hyperbolic_range_eV": 0.0, "absorption_of_a_small_sphere_in_water_um2_per_um3": {"400 to 700 nm": 16, "700 to 1350 nm": 4.6}, "mean_interband_ε2_from_800_to_2500_nm": 46}, "structure": {"cell": {"a": 5.844, "c": 9.567}, "sites": [["Ba", "2d", "1/3", "2/3", 0.0647], ["Ca", "2d", "1/3", "2/3", 0.4334], ["Al", "1a", 0, 0, 0], ["Al", "1b", 0, 0, 0.5], ["Al", "6i", 0.1687, 0.8313, 0.7348]], "relaxed_in": "r²SCAN", "starting_structure": "a calculated one from the Alexandria database"}, "ground_state": {"method": "r²SCAN", "program": "dft", "energy_above_hull_meV_per_atom": 70, "magnetic_order": "none"}, "notes_on_the_results": {"notes": ["The free electrons' plasma energy is 4.19 eV (4.5 across c and 3.4 along c). The plasmon is given for light polarised across c, where the crystal conducts best. With the transitions between bands, the lowest plasmon lies at 11.72 eV, where that polarisation's ε₁ rises through zero and ε₂, with the free electrons' part, is 0.20.", "For light polarised across c, the ε₂ of the transitions between bands is already over 1 at 0.3 eV, the lowest energy that is looked at, so no onset is given. A clear window, in which it stays under 1 just above the plasmon, is looked for only where the plasmon lies under 5 eV.", "At 633 nm, depending on the polarisation, it reflects 59% across c and 64% along c, a contrast of 5 points.", "The absorption of a small sphere of it in water has no strong, clear peak between 0.5 and 5 eV, but rises to 105 μm² per μm³ by 5 eV. The sphere's plasmon needs ε₁ near −3.5 and a small ε₂."]}, "run_times": {"this_property": ["r²SCAN single point with independent-particle optics (12 atoms, 288 k-points, 134 bands, k·p interpolation between the k-points): 75 s on 4 vCPUs (AMD EPYC)."]}}